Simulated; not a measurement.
{"formula": "Ag2In2Te3S", "space_group": "C2", "property": "point defect", "of": {"defect": "Sn on In's site"}, "method": {"name": "r²SCAN+rVV10 supercell at one k-point, searched from several starting structures in PBEsol, corrected for its size, and set against HSE06's band edges", "program": "VASP 6.6.1, with our DFT code for the band edges and the permittivity, and pydefect 0.10.1 for the correction", "known_error": "Twenty donors' levels were 0.15 eV from measured ones on average, but the seven deeper than 0.1 eV were 0.4 off and the worst 1.4; formation energies were 0.5 eV off for Schottky and Frenkel pairs, nearly all in halides, and a like calculation of neutral oxygen vacancies was 0.8 eV off."}, "notes": ["Charges from +1 to −1 were calculated, in a supercell of 48 atoms whose images lie 11.8 Å apart. There, at one mean-value k-point, away from Γ, VASP relaxed eleven defect structures with PBEsol, and then, with r²SCAN+rVV10, the best at each charge that the defect held. A relaxation stops, often at its first step in the second functional, once it is predicted to gain under 4 meV more in the first or 8 meV in the second, and that gain is counted. One that runs out of steps may have up to 50 meV left. The size correction (after Kumagai and Oba) uses a static permittivity of 11.6 to 12.4 by axis.", "The remaining notes are on the crystal's structure and ground state.", "r²SCAN+rVV10 puts Cu's and Ag's filled d levels too high, so such a compound's gap is typically 0.6 to 1.1 eV too narrow, and can close.", "With spin–orbit coupling a gap in r²SCAN+rVV10 is usually too narrow, so it needn't be nearer the real one than the gap without."], "caution": "Some of these results are doubtful; see the notes after them.", "structure": {"cell": {"a": 13.753, "b": 6.366, "c": 6.272, "beta": 116.12}, "sites": [["Ag", "4c", 0.1113, 0, 0.8247], ["In", "4c", 0.1216, 0.4691, 0.3816], ["Te", "2a", 0, 0.735, 0], ["Te", "4c", 0.248, 0.2225, 0.2353], ["S", "2b", 0, 0.2532, 0.5]], "relaxed_in": "r²SCAN+rVV10", "starting_structure": "a calculated one, made by putting other elements into a structure from the Materials Project or the Crystallography Open Database and relaxing it with the learned potential PET-OMat"}, "values": {"host_band_gap_eV": 1.06, "stable_charges": [1, 0, -1], "transition_levels": [{"charges": "+1/0", "above_valence_band_eV": 0.9, "below_conduction_band_eV": 0.17}, {"charges": "0/-1", "above_valence_band_eV": 1.03, "below_conduction_band_eV": 0.04}], "formation_energy_with_fermi_level_at_valence_band_top_eV": {"+1": -0.07, "0": 0.82, "-1": 1.85}, "formation_energy_with_fermi_level_in_mid_gap_eV": 0.46, "growth_for_these_energies": {"favours_the_defect": "most", "chemical_potentials_from_elements_at_0_K_eV": {"Sn": -0.34, "In": -0.81}, "in_equilibrium_with": ["the phases into which the crystal would decompose, in its place", "solid AgInTe₂ from the Materials Project", "solid AgSnTe₂ (structure by analogy)"]}, "unpaired_electrons": {"+1": 0, "0": 1, "-1": 0}, "capture_of_a_carrier": {"charge_before": 0, "captures": "hole", "zero_phonon_line_eV": 0.9, "relaxation_energy_eV": 0.28, "mean_phonon_energy_meV": 20, "huang_rhys_factor": 14.1, "classical_barrier_to_nonradiative_capture_eV": 0.35, "emission_peak_if_radiative_eV": 0.62, "emission_width_at_300_K_eV": 0.29}}, "ground_state": {"method": "r²SCAN+rVV10", "program": "our DFT code", "energy_above_hull_meV_per_atom": 22, "magnetic_order": "none"}, "notes_on_the_results": {"notes": ["Aligned by the mean electrostatic potential, HSE06's valence-band top lies 0.29 eV below r²SCAN+rVV10's, and its conduction-band bottom 0.18 eV above r²SCAN+rVV10's, whose gap is 0.59 eV with the supercell's settings. These values leave out spin–orbit coupling, which narrows the ground state's gap by 0.11 eV. Unless it is said below, a deep level stays put while those edges move, so its depth changes by that edge's shift.", "At a charge of +1, it has 1 S at 2.47 Å and 3 Te at 2.79 Å, where In had 1 S at 2.52 Å and 3 Te at 2.79 Å. At a charge of 0, with one unpaired electron and 77% of the atoms' spin on one Sn, three Te and one S, it has 1 S at 2.61 Å and 3 Te at 2.89 Å, where In had 1 S at 2.52 Å and 3 Te at 2.79 Å. At a charge of −1, it has 1 S at 2.82 Å and 3 Te at 3.00 to 3.03 Å, where In had 1 S at 2.52 Å and 3 Te at 2.79 Å, and lies 0.5 Å off the site, and one S atom has moved 0.7 Å away from the defect's site.", "These energies put the crystal 22 meV per atom above its competing phases of other formulas, which is within the functional's error, so it is taken as level with them, which narrows the chemical potentials' range or fixes them.", "At a charge of 0 the defect can capture a hole from the valence-band top, which frees 0.90 eV. The atoms then move, by 5.1 amu^½ Å in mass-weighted distance, and give 0.28 eV to phonons, so the emission peaks at 0.62 eV. Of that relaxation, 0.03 eV is the correction for the cell's size, mostly for the ions' polarisation beyond it. The motion and its forces are only those within the cell. By the forces that set off that motion, the phonons' mean energy is 20 meV, and so the Huang–Rhys factor is 14. That makes the band 0.17 eV wide at half its height in the cold, and 0.29 eV at 300 K. The two states' parabolas cross 0.35 eV up, which is the classical barrier to capture without light. Any error in HSE06's gap passes into these energies. Stiff modes rule the phonons' mean energy, so the Huang–Rhys factor is a lower bound. In our tests in GaN, this method's emission peaks were 0.15 to 0.9 eV too low.", "With the Fermi level less than 0.07 eV above the valence-band top its energy is below zero, so it would form until it had pushed the Fermi level back.", "The level (0/−1) lies inside r²SCAN's own conduction band, and would leave the gap if it moved with that edge to HSE06's. The level (0/−1) lies so near the conduction-band bottom that the charge −1 may not be stable. The charge 0 is stable by only 0.06 eV, which is within this method's error, so it may not be stable at all. Only the nearest neighbours are listed, so longer bonds may be left out."]}, "run_times": {"this_property": ["Our DFT code, r²SCAN single point, 2 runs (8 atoms): 9 s (36 k-points) and 50 s (147 k-points) on 4 vCPUs.", "Our DFT code, r²SCAN single point with band energies, 3 runs (8 atoms): from 18 s (96 k-points, bands at 5 k-points) to 88 s (96 k-points, bands at 141 k-points) on 4 vCPUs, summing to 2.1 min.", "Our DFT code, HSE06 single point with band energies (8 atoms, 60 k-points, bands at 1 k-point): 2.1 min on 16 vCPUs (AMD EPYC).", "Our DFT code, HSE06 single point (8 atoms, 60 k-points): 2.0 min on 16 vCPUs (AMD EPYC).", "Our DFT code, r²SCAN DFPT Γ-point phonons, permittivity and Born charges with their ground state (8 atoms, 147 k-points, further k-points of its own for the field's response): 9.1 min on 4 vCPUs (Intel Xeon 6975P-C).", "pydefect, finite-size charge corrections, 12 runs: 2 s each on 4 vCPUs (AMD EPYC), summing to 24 s.", "Its runs, timed or not, include those on the perfect crystal, and any on an element, but not those behind its hull of competing phases."]}}